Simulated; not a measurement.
{"formula": "Hf3C2N", "space_group": "P-3m1", "property": "electron–phonon coupling and superconductivity", "method": {"name": "Harmonic phonons and their coupling to the electrons by linear response in PBEsol, with spin–orbit coupling, and then the isotropic Eliashberg equations, with an assumed μ* of 0.13, the conventional value (arXiv:cond-mat/9604124), which we take at the phonons' root mean square energy", "program": "dft", "known_error": "In our tests on 11 heavy superconductors it gave 0.4 to 3.4 times the measured transition temperatures, and typically 0.8 times."}, "notes": ["The mesh of phonons stands for a supercell 14 Å wide. The electrons' smearing of 0.4 eV, with which the phonons were calculated, can hide a weak charge-density wave. For the sums over the Fermi surface, the phonons and their coupling were interpolated onto a much denser mesh.", "With an eighth of the points on the mesh for the Fermi surface, λ comes out within 1%. The full mesh's density of states is within 3% of the converged one. The phonons' own mesh wasn't refined. At q = (0, 0, 0.5) and q = (0.5, 0, 0.5) in the reciprocal axes of the cell that is given, where a distortion would double the primitive cell, the phonons are merely interpolated, so an instability there could be missed.", "A transition temperature of zero means that none was found down to 0.1 K.", "It's in PBEsol since we don't run r²SCAN's linear response with spin–orbit coupling."], "caution": "Some of these results are doubtful; see the notes after them.", "values": {"electron_phonon_coupling_lambda": 0.28, "lambda_by_the_element_that_moves": {"Hf": 0.14, "C": 0.09, "N": 0.05}, "three_lowest_branches_share_of_lambda_percent": 13, "most_strongly_coupled_share_of_the_zone_that_gives_half_of_lambda_percent": 41, "superconducting_temperature_K": 0.0, "superconducting_temperature_at_other_mu_star_K": {"0.10": 0, "0.16": 0}, "superconducting_temperature_anisotropic_K": 0.0, "sommerfeld_coefficient_with_phonon_enhancement_mJ_per_K2_per_mol_of_formula_units": 2.9, "states_of_both_spins_at_fermi_level_per_eV_per_atom": 0.16, "plasma_energy_eV": 5.4, "root_mean_square_fermi_speed_1e6_m_per_s": 0.93, "coupling_weighted_logarithmic_mean_phonon_energy_meV": 36, "coupling_weighted_root_mean_square_phonon_energy_meV": 51, "lambda_times_mean_square_phonon_energy_meV2": 730, "phonon_energy_below_which_half_of_lambda_lies_meV": 52, "highest_phonon_energy_meV": 86}, "structure": {"cell": {"a": 3.258, "c": 7.98}, "sites": [["Hf", "1a", 0, 0, 0], ["Hf", "2d", "1/3", "2/3", 0.3286], ["C", "2d", "1/3", "2/3", 0.8281], ["N", "1b", 0, 0, 0.5]], "relaxed_in": "r²SCAN", "starting_structure": "a calculated one, made by putting other elements into a structure from the Materials Project or the Crystallography Open Database and relaxing it with the learned potential PET-OMat"}, "ground_state": {"method": "r²SCAN", "program": "dft", "energy_above_hull_meV_per_atom": 7, "magnetic_order": "none"}, "notes_on_the_results": {"notes": ["The values aren't for the structure given, but for the one to which it relaxes again in PBEsol without spin–orbit coupling, where its volume is 1.9% smaller.", "The remaining notes are on the crystal's structure and ground state.", "The crystal lies 7 meV per atom above another structure of this formula, one from Alexandria in space group Immm."]}, "run_times": {"this_property": ["PBEsol single point, 2 runs (6 atoms): 3 s (144 k-points) and 5 s (1,125 k-points) on 4 vCPUs (AMD EPYC).", "PBEsol relaxation (6 atoms, 576 k-points, 5 steps): 7 s on 4 vCPUs (AMD EPYC).", "PBEsol+SOC DFPT electron–phonon coupling with its ground state, Boltzmann resistivity and Eliashberg equations (6 atoms, 288 k-points, 36-point q-mesh, 7,776-point fine k- and q-mesh): 6.6 h on 60 vCPUs (Intel Xeon).", "Together these used 395 vCPU-hours."]}}